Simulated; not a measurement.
{"formula": "LaMgPd", "space_group": "P-62m", "property": "plasma frequency and Fermi velocity", "method": {"name": "r²SCAN", "program": "The DFT code and BoltzTraP2 26.3.1", "known_error": "In our tests on 28 metals, its plasma frequencies missed the measured ones by 13% in the median and were mostly too high, most of all in the magnets Fe and FeSn, at 1.7 and 2.6 times the measured."}, "notes": ["BoltzTraP2 interpolated the bands from 228 irreducible k-points. The sums over the Fermi surface are at 300 K, without spin–orbit coupling. The plasma frequency is Drude's, unscreened. All electrons are taken to have one mean free path λ, which isn't calculated. Correlations that make electrons heavier are left out."], "structure": {"cell": {"a": 7.764, "c": 4.145}, "sites": [["La", "3f", 0.4182, 0, 0], ["Mg", "3g", 0.7673, 0, 0.5], ["Pd", "1a", 0, 0, 0], ["Pd", "2d", "1/3", "2/3", 0.5]], "relaxed_in": "r²SCAN", "starting_structure": "a calculated one from the Materials Project"}, "values": {"plasma_frequency_eV": 3.03, "rms_fermi_velocity_1e5_m_per_s": 3.43, "resistivity_times_mean_free_path_1e-16_ohm_m2": 19.9, "lowest_plasma_frequency_eV": 2.72, "highest_plasma_frequency_eV": 3.56, "resistivity_times_mean_free_path_along_best_axis_1e-16_ohm_m2": 14.0, "resistivity_times_mean_free_path_along_worst_axis_1e-16_ohm_m2": 25.1}, "ground_state": {"method": "r²SCAN", "program": "dft", "energy_above_hull_meV_per_atom": 0, "magnetic_order": "none"}, "notes_on_the_results": {"notes": ["The plasma frequency is 2.72 eV in the ab plane and 3.56 along c, with a root mean square of 3.03.", "The resistivity times λ is 25.1 × 10⁻¹⁶ Ω m² in the ab plane and 14.0 along c, with a harmonic mean of 19.9.", "The remaining notes are on the crystal's structure and ground state.", "An estimate puts this formula's other structure higher. It rests on a stored DFT result in the DFT code's r²SCAN+rVV10, shifted by a fit to the scale of the DFT code's r²SCAN. Only the shift depends on a structure that a learned potential relaxed."]}, "run_times": {"this_property": ["r²SCAN single point with band energies (9 atoms, 250 k-points, bands at 42 k-points): 17 s on 4 vCPUs (AMD EPYC).", "r²SCAN single point with band energies, 4 runs (9 atoms, 250 k-points): from 12 s (bands at 108 k-points) to 54 s (bands at 320 k-points) on 16 vCPUs, summing to 2.1 min.", "BoltzTraP2, band interpolation and Boltzmann transport, 3 runs (9 atoms, 7 bands): from 4 s (42 irreducible k-points) to 4 s (228 irreducible k-points) on 4 vCPUs (AMD EPYC), summing to 12 s.", "Together these used 36 vCPU-minutes."]}}